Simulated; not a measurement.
{"formula": "AuIrI4", "space_group": "C2/c", "property": "Mössbauer parameters", "of": {"nucleus": "193Ir"}, "method": {"name": "r²SCAN+rVV10", "program": "dft", "known_error": "These runs use's own PAW data, which differ from the ground state's."}, "notes": ["Spin–orbit coupling is left out, which can move the gradients at and beside Au, Ir and I. In our tests it moved some heavy elements' by next to nothing, and Bi's in Bi₂Se₃ by over half.", "The remaining notes are on the crystal's structure and ground state.", "In our tests on compounds of Rh, Ir, Pd, Pt or Au with oxygen or a halogen, the gap in r²SCAN+rVV10 was typically 30 to 50% narrower than HSE06's, which may itself be too wide."], "structure": {"cell": {"a": 7, "b": 19.226, "c": 6.79, "beta": 99.61}, "sites": [["Au", "4e", 0, 0.1588, 0.25], ["Ir", "4e", 0, 0.5517, 0.25], ["I", "8f", 0.2156, 0.4541, 0.462], ["I", "8f", 0.2191, 0.3474, 0.95]], "relaxed_in": "r²SCAN+rVV10", "starting_structure": "a calculated one from the Alexandria database"}, "values": {"sites": {"Ir": {"isomer_shift_mm_per_s": -1.51, "quadrupole_splitting_mm_per_s": 0.49, "Vzz_1e21_V_per_m2": 3.17, "asymmetry": 0.21, "Vzz_axis": "at 26° to its shortest bond (to I)"}}}, "ground_state": {"method": "r²SCAN+rVV10", "program": "dft", "energy_above_hull_meV_per_atom": 81, "magnetic_order": "none"}, "notes_on_the_results": {"notes": ["The parameters are for atoms at rest. Velocities are for the γ ray of 73 keV. The splitting has the sign of eQVzz, for the ground level's tabulated quadrupole moment Q of +751 mb (Stone, IAEA, INDC(NDS)-0833, 2021).", "By Löwdin's projections in the DFT code, Ir's d orbitals hold 8.04 electrons, and dxy + dx²−y² − (dxz + dyz)/2 − dz² is +0.03, with z along the axis of Vzz. These counts move charge from anions to cations, so they compare only between sites with like neighbours, and to about 0.03 electron. A positive imbalance makes Vzz more positive, but uneven p orbitals, which aren't counted, often outweigh it.", "The isomer shift is against Ir metal, from the density at the nucleus by a straight line that is fitted to the measured shifts of 7 sites. So few sites make the known error itself unsure, and five of them are complex ions, which we calculated in salts of our own choice."]}, "run_times": {"this_property": ["r²SCAN+rVV10 single point with electric field gradients (12 atoms, 108 k-points): 1.7 min on 4 vCPUs (Intel Xeon).", "r²SCAN+rVV10 single point (12 atoms, 108 k-points): 40 s on 16 vCPUs (Intel Xeon).", "Together these used 17 vCPU-minutes."]}}